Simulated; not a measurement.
{"formula": "Se2O5", "space_group": "P2_1/c", "property": "infrared spectrum", "method": {"name": "r²SCAN+rVV10, from the harmonic vibrations at Γ and the Born charges, with the response to a field in r²SCAN", "program": "dft", "known_error": "In our tests of r²SCAN on 200 measured infrared and Raman lines of 41 crystals, half of the frequencies were within 1.6% and nine in ten within 7%, soft ones worst, but no intensity was compared with a measurement."}, "notes": ["By symmetry, the optical modes are 21Ag + 21Bg, seen in Raman spectra alone; and 20Au + 19Bu, seen in infrared spectra alone.", "The lines are at their harmonic, transverse frequencies. Stability away from Γ wasn't calculated. Only some are described one by one, mostly the strongest. Intensities are areas, averaged over directions and for a mole of the formula as it's written. A relative one has the largest as 100, and is null where symmetry forbids the line. Brackets give the direction of the field that is absorbed. Only the main shares of the kinetic energy are given. A line with no motion named may still stretch bonds.", "The remaining notes are on the crystal's structure and ground state.", "The gap in r²SCAN+rVV10 is typically 20 to 30% too narrow, by our tests."], "caution": "Some of these results are doubtful; see the notes after them.", "values": {"infrared_active_lines": 39, "strongest_line_cm-1": 668, "its_intensity_km_per_mol": 705, "total_intensity_km_per_mol": 4511, "highest_polar_longitudinal_frequency_cm-1": 1030, "lines": [{"frequency_cm-1": 20, "symmetry": "Bg", "relative_intensity": null, "raman_active": true, "kinetic_energy": "O 72%, Se 28%"}, {"frequency_cm-1": 212, "symmetry": "Au (∥ b)", "relative_intensity": 56, "raman_active": false, "kinetic_energy": "O 72%, Se 28%"}, {"frequency_cm-1": 217, "symmetry": "Bu (⊥ b)", "relative_intensity": 38, "raman_active": false, "kinetic_energy": "O 73%, Se 27%"}, {"frequency_cm-1": 265, "symmetry": "Bu (⊥ b)", "relative_intensity": 30, "raman_active": false, "kinetic_energy": "O 75%, Se 25%"}, {"frequency_cm-1": 609, "symmetry": "Au (∥ b)", "relative_intensity": 67, "raman_active": false, "kinetic_energy": "O 81%, Se 19%", "motion": "stretches Se–O"}, {"frequency_cm-1": 668, "symmetry": "Bu (⊥ b)", "relative_intensity": 100, "raman_active": false, "kinetic_energy": "O 87%", "motion": "stretches Se–O"}, {"frequency_cm-1": 723, "symmetry": "Au (∥ b)", "relative_intensity": 43, "raman_active": false, "kinetic_energy": "O 90%", "motion": "stretches Se–O"}, {"frequency_cm-1": 904, "symmetry": "Bu (⊥ b)", "relative_intensity": 30, "raman_active": false, "kinetic_energy": "O 91%", "motion": "stretches Se–O"}, {"frequency_cm-1": 915, "symmetry": "Au (∥ b)", "relative_intensity": 31, "raman_active": false, "kinetic_energy": "O 89%", "motion": "stretches Se–O"}, {"frequency_cm-1": 1002, "symmetry": "Bu (⊥ b)", "relative_intensity": 40, "raman_active": false, "kinetic_energy": "O 83%, Se 17%", "motion": "stretches Se–O"}], "all_absorbing_lines_cm-1": [40, 51, 84, 93, 94, 102, 125, 129, 130, 145, 172, 212, 217, 230, 239, 242, 251, 265, 276, 306, 313, 371, 375, 393, 402, 452, 473, 479, 507, 609, 668, 699, 723, 904, 915, 954, 969, 999, 1002], "their_relative_intensities": [0, 0, 0, 2, 0, 1, 4, 0, 2, 1, 3, 56, 38, 8, 18, 14, 13, 30, 17, 2, 1, 1, 1, 3, 1, 5, 23, 8, 17, 67, 100, 29, 43, 30, 31, 18, 10, 2, 40]}, "structure": {"cell": {"a": 4.495, "b": 6.957, "c": 13.589, "beta": 92.35}, "sites": [["Se", "4e", 0.0015, 0.2033, 0.1291], ["Se", "4e", 0.1482, 0.2483, 0.8618], ["O", "4e", 0.2082, 0.6098, 0.8776], ["O", "4e", 0.2073, 0.1541, 0.0384], ["O", "4e", 0.2063, 0.7566, 0.6408], ["O", "4e", 0.2331, 0.5167, 0.3446], ["O", "4e", 0.2475, 0.2103, 0.2294]], "relaxed_in": "r²SCAN+rVV10", "starting_structure": "a measured one from the Crystallography Open Database"}, "ground_state": {"method": "r²SCAN+rVV10", "program": "dft", "energy_above_hull_meV_per_atom": 81, "magnetic_order": "none"}, "notes_on_the_results": {"notes": ["The Born charges, as means over directions and each element's atoms, are 3.75 for Se and −1.50 for O.", "The lowest vibration at Γ, at 20 cm⁻¹, is too near zero to tell whether the crystal would distort.", "The remaining notes are on the crystal's structure and ground state.", "Learned potentials relaxed some other structures of this formula and put them higher, and DFT didn't calculate them, so one may still be lower."]}, "run_times": {"this_property": ["r²SCAN+rVV10 finite-difference Γ-point phonons with their ground state (28 atoms, 24 k-points): 15 min on 16 vCPUs (AMD EPYC).", "r²SCAN DFPT permittivity and Born charges with their ground state (28 atoms, 24 k-points, 240-point k-mesh for the field's response in a reduced basis): 3.3 min on 16 vCPUs (AMD EPYC).", "Together these used 4.9 vCPU-hours."]}}